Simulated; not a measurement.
{"formula": "Zr2Nb3Ge4", "space_group": "P2_1/c", "property": "plasma frequency and Fermi velocity", "method": {"name": "r²SCAN", "program": "The DFT code and BoltzTraP2 26.3.1", "known_error": "In our tests on 28 metals, its plasma frequencies missed the measured ones by 13% in the median and were mostly too high, most of all in the magnets Fe and FeSn, at 1.7 and 2.6 times the measured."}, "notes": ["BoltzTraP2 interpolated the bands from 490 irreducible k-points. The sums over the Fermi surface are at 300 K, without spin–orbit coupling. The plasma frequency is Drude's, unscreened. All electrons are taken to have one mean free path λ, which isn't calculated. Correlations that make electrons heavier are left out."], "values": {"plasma_frequency_eV": 3.18, "rms_fermi_velocity_1e5_m_per_s": 4.48, "resistivity_times_mean_free_path_1e-16_ohm_m2": 22.8, "lowest_plasma_frequency_eV": 2.98, "highest_plasma_frequency_eV": 3.44, "resistivity_times_mean_free_path_along_best_axis_1e-16_ohm_m2": 20.1, "resistivity_times_mean_free_path_along_worst_axis_1e-16_ohm_m2": 25.4}, "structure": {"cell": {"a": 6.996, "b": 6.996, "c": 6.866, "beta": 109.84}, "sites": [["Zr", "4e", 0.3127, 0.1713, 0.4438], ["Nb", "2a", 0, 0, 0], ["Nb", "4e", 0.2493, 0.6741, 0.2557], ["Ge", "4e", 0.0105, 0.131, 0.6336], ["Ge", "4e", 0.4214, 0.5355, 0.6523]], "relaxed_in": "r²SCAN", "starting_structure": "a calculated one from the Alexandria database"}, "ground_state": {"method": "r²SCAN", "program": "dft", "energy_above_hull_meV_per_atom": 0, "magnetic_order": "none"}, "notes_on_the_results": {"notes": ["The plasma frequency is 3.44 eV along b, 3.10 at 8° from [10−1] and 2.98 at 9° from [101], with a root mean square of 3.18. On their own k-mesh, these sums have 0.34 states per eV and atom at the Fermi level.", "The resistivity times λ is 20.1 × 10⁻¹⁶ Ω m² along b, 23.7 at 14° from a and 25.4 at 14° from the normal to the ab plane, with a harmonic mean of 22.8."]}, "run_times": {"this_property": ["r²SCAN single point with band energies, 5 runs (18 atoms, 144 k-points): from 21 s (bands at 75 k-points) to 88 s (bands at 490 k-points) on 16 vCPUs, summing to 4.0 min.", "BoltzTraP2, band interpolation and Boltzmann transport, 3 runs (18 atoms): from 2 s (6 bands, 75 irreducible k-points) to 3 s (7 bands, 490 irreducible k-points) on 4 vCPUs, summing to 7 s.", "Together these used 64 vCPU-minutes."]}}